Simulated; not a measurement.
{"formula": "V3Ir2Ga3", "space_group": "P-62m", "property": "Bader charges", "method": {"name": "r²SCAN, with Bader's analysis of the density", "program": "our DFT code", "known_error": "In our tests on over 100 crystals, our DFT code's and VASP's mean charges of an element differed by 0.01 e in the median, and by about 0.3 e at most, in perchlorates, where our DFT code's match a calculation with all the electrons."}, "notes": ["A Bader charge is not an oxidation state: in a salt it's usually smaller, and in an alloy it also counts how the atoms share the space.", "Our own script averages the atoms' charges, and gives any maximum of the density on a bond between two like atoms of a non-metal or metalloid to those atoms.", "Electrons between the atoms, as in an electride, count as an atom's unless the density has a maximum there.", "The values leave out spin–orbit coupling.", "The remaining notes are on the crystal's structure and ground state.", "r²SCAN can give a metal moments that are too large, or that the real one lacks, and can choose the wrong order."], "values": {"mean_charges_e": {"V": 1.08, "Ir": -1.39, "Ga": -0.16}, "mean_basin_volumes_Å3": {"V": 10.0, "Ir": 19.6, "Ga": 15.8}}, "structure": {"cell": {"a": 7.011, "c": 2.745}, "sites": [["V", "3f", 0.3788, 0, 0], ["Ir", "2d", "1/3", "2/3", 0.5], ["Ga", "3g", 0.758, 0, 0.5]], "relaxed_in": "r²SCAN", "starting_structure": "a calculated one from the Alexandria database"}, "ground_state": {"method": "r²SCAN", "program": "our DFT code", "energy_above_hull_meV_per_atom": 89, "magnetic_order": "antiferromagnetic"}, "run_times": {"this_property": ["Our DFT code, r²SCAN single point with Bader charges (16 atoms, 441 k-points, spin-polarised): 2.1 min on 16 vCPUs (Intel Xeon)."]}}